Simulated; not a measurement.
{"formula": "NbS2", "space_group": "R-3m", "property": "relaxed structure and formation energy", "method": {"name": "r²SCAN+rVV10", "program": "dft", "known_error": "On layered crystals in our tests, it missed measured formation enthalpies by 0.08 eV per atom and volumes by 1.9% on average. Its competing phases and elements may have used one too. Put on one zero, their energies agreed within 0.13 meV per atom in nine of ten, but about one magnetic run in fifty ended in another state."}, "notes": ["A learned potential took the relaxation's first steps, and DFT finished it. No distortion of lower symmetry was looked for, except any that an order of spins or orbitals brings, so the crystal may be unstable against one.", "The hull is built from a list of measured and predicted phases of these elements, in the same method. Most of those were relaxed by a learned potential and then loosely by DFT, which in a few left the potential's cell as it was.", "In our tests the cohesive energies of 22 transition metals missed by 0.4 eV per atom on average, and a compound carries its elements' errors in proportion.", "The states at the Fermi level are averaged over about 0.1 eV.", "The formation energy is relative to bcc Nb and orthorhombic S₈."], "values": {"formation_energy_eV_per_atom": -1.175, "energy_above_hull_meV_per_atom": 50, "cohesive_energy_eV_per_atom": 5.48, "band_gap_eV": 0.0, "states_at_fermi_level_per_eV_per_atom": 0.62, "unenhanced_sommerfeld_coefficient_mJ_per_K2_per_mol_of_atoms": 1.46, "density_g_per_cm3": 4.35, "volume_Å3_per_atom": 19.96, "magnetic_order": "none", "dimensions_of_bonding": 2, "is_polar": false, "nearest_neighbours_Å": {"Nb–S": 2.48}, "neighbours": {"Nb": "6 S at 2.48 Å [NbS₆ octahedron, angles 86 to 94°]", "S": "3 Nb at 2.48 Å"}, "shortest_distances_of_other_pairs_Å": {"Nb–Nb": 3.37}, "lowest_mixture_of_other_formulas": [{"formula": "Nb25S48", "space_group": "Cm", "share_of_atoms": 0.901, "formation_energy_eV_per_atom": -1.252, "structure_is_from": "the Materials Project"}, {"formula": "NbS3", "space_group": "P2_1/m", "share_of_atoms": 0.099, "formation_energy_eV_per_atom": -0.973, "structure_is_from": "the Materials Project"}], "energy_above_that_mixture_meV_per_atom": 49}, "measured": ["Measured on NbS2 (phase not stated): Sommerfeld coefficient 3.57 mJ/(K²·mol of atoms).", "Measured on NbS2 (P63/mmc): band gap 0 eV (a metal, no gap).", "Measured on NbS2 (2H, P63/mmc): band gap 0 eV (a metal, no gap).", "Measured on NbS2 (phase not stated): cohesive energy 5.68 eV per atom.", "Measured on NbS2 (phase not stated): density 4.4 g/cm³.", "Measured on NbS2 (phase not stated): density 4.6 g/cm³.", "Measured on NbS2 (rhombohedral, R3m): density 4.4 g/cm³ (298 K).", "Measured on NbS2 (phase not stated): formation enthalpy -356 kJ/mol, or -1.23 eV/atom (298.15 K).", "Measured on NbS2 (phase not stated): formation enthalpy -356 kJ/mol (298.15 K)."], "structure": {"cell": {"a": 3.373, "c": 18.238}, "sites": [["Nb", "3a", 0, 0, 0], ["S", "6c", 0, 0, 0.2495]], "relaxed_in": "r²SCAN+rVV10", "before_relaxation": {"source": "a calculated one from the Materials Project", "space_group": "R-3m", "cell": {"a": 3.398, "c": 18.954}, "sites": [["Nb", "3a", 0, 0, 0], ["S", "6c", 0, 0, 0.2525]]}}, "notes_on_the_results": {"notes": ["Through its 6 S, Nb shares edges with 6 Nb.", "The strongest bonds, judged by their lengths, form layers, and the shortest contact between those is S–S at 3.59 Å.", "The crystal lies 50 meV per atom above another structure of this formula, one from the Materials Project in space group P6_3/mmc. That structure has a formation energy of −1.225 eV per atom and 19.4 Å³ per atom, and is listed with 6 atoms in its primitive cell. On its own mesh of k-points, that structure's gap is zero in r²SCAN+rVV10 (a full calculation may find another magnetic order, and a gap that differs by about 1 eV). The Materials Project or the COD lists a sample in that space group.", "No lower state came from starting with parallel or opposed spins. The first, coarse run had moments, which died in the relaxation."]}, "run_times": {"relaxation_and_ground_state": ["r²SCAN+rVV10 single point, 6 runs: from 4 s (3 atoms, 864 k-points, light settings) to 9 s (6 atoms, 432 k-points, spin-polarised, light settings) on 4 vCPUs (AMD EPYC), summing to 39 s.", "r²SCAN+rVV10 single point, 2 runs (6 atoms, 432 k-points, spin-polarised, light settings): 6 to 7 s each on 16 vCPUs (AMD EPYC).", "r²SCAN+rVV10 relaxation, 3 runs (3 atoms): from 7 s (722 k-points, spin-polarised, 7 steps) to 11 s (4,000 k-points, 6 steps) on 16 vCPUs (AMD EPYC), summing to 27 s.", "r²SCAN+rVV10 single point with band energies (3 atoms, 864 k-points, bands at 396 k-points): 6 s on 4 vCPUs (AMD EPYC).", "Together these used 14 vCPU-minutes."]}}